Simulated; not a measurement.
{"reaction": "Mg(Me-amd)2 → Mg(Me-amd) + Me-amd", "what": "Loss of Me-amd from bis(N,N'-dimethylacetamidinato)magnesium as a radical, in the gas", "ligands": {"Me-amd": "N,N'-dimethylacetamidinato"}, "about": "Each species is calculated as one uncharged molecule in vacuum, in its lowest form found, whatever its form in a real solid, liquid or vapour. Molecules are chosen to fill series, and some have never been made.", "series": ["Loss of Me-amd from M(Me-amd)2 as a radical, in the gas", "Loss of X from MgX2 as a radical, in the gas"], "method": {"program": "The DFT code, in Gaussian basis sets, with all electrons and scalar relativity (X2C).", "structures": "Shapes, conformers and spins were searched with the learned potential OrbMol-v2. The lowest few of each spin were then relaxed in PBE0-D3(BJ), which also gave the harmonic vibrations. That used x2c-TZVPPall on C and H, and the energies' basis on other atoms.", "energies": "Single points on those structures, each with a search for lower electronic states, in x2c-TZVPPall (quadruple zeta from K on) with added diffuse functions, and with no counterpoise correction. Open shells are unrestricted, and so is a singlet where that lowers it. Each species has the spin that is lowest in ωB97M-V, which is the main method. ωB97M(2) is a double hybrid.", "CCSD(T)": "On restricted Hartree–Fock orbitals, in x2c-TZVPPall, plus MP2's change on going to x2c-QZVPPall with added diffuse functions. Hf to Hg instead have cc-pwCVTZ-PP and cc-pwCVQZ-PP, with core potentials. The valence is correlated, with any shells just under it, and the rest is frozen. It isn't extrapolated to a complete basis. Where CCSD(T)'s reference wasn't Hartree–Fock's lowest determinant, both runs of MP2 kept that reference, by maximum overlap. ", "thermal_terms": "An ideal gas at 1 bar, of rigid rotors with PBE0-D3(BJ)'s unscaled harmonic vibrations. The entropy of modes under about 100 cm⁻¹ is damped by Grimme's formula. Only one conformer counts, so entropies and free energies of floppy molecules are rough. All the methods share these terms, and the spin–orbit shift.", "charges_and_bond_orders": "Intrinsic charges and spin populations come from the DFT code's own form of intrinsic atomic orbitals, and bond orders are Wiberg–Mayer indices in similar orbitals.", "spin_orbit_coupling": "Only degenerate radicals' first-order lowering is counted, from their PBE0 orbitals, or for a free atom from the DFT code's built-in PBE atom."}, "check_against_measurements": "This reaction counts as unchecked, as the check had too few cases like it. On 36 measured main-group bond enthalpies (nearly all to H, halogens or alkyls, and none of them to Ga or In), ωB97M-V is off by a mean of 10 kJ/mol (3.1%), and passes the marks that were set beforehand.", "check_of_the_search": "Of 139 random reactions that were searched again, with 2.5 times the effort and other random starts, 0 of 263 species and 2 of 32 saddles came out over 4 kJ/mol lower. The largest fall in a barrier was 41 kJ/mol (13%). The reaction enthalpies moved by a mean of 0.1 kJ/mol (0.04%). That leaves out 1 whose repeat hadn't ended.", "doubts": ["Some of these results are doubtful; see the notes after them."], "products_less_reactants": {"enthalpy_at_298_K_kJ_per_mol": {"ωB97M-V": 436.7, "PBE0-D3(BJ)": 410.5, "r²SCAN-D4": 406.4, "ωB97M(2)": 426.5, "CCSD(T)": 435.9}, "agreement": "The 5 values agree on its sign. They span 30 kJ/mol, or 7% of ωB97M-V's.", "its_parts_kJ_per_mol": {"ωB97M-V electronic energy": 448.2, "spin–orbit shift": 0.0, "PBE0-D3(BJ) zero-point energy": -11.2, "heating to 298 K": -0.2}, "PBE0-D3(BJ)_entropy_at_298_K_J_per_mol_K": 205, "ωB97M-V_Gibbs_energy_at_1_bar_kJ_per_mol": {"298 K": 376, "500 K": 332, "700 K": 288}, "D3(BJ)_dispersion's_part_of_PBE0's_value_kJ_per_mol": 11.4}, "the_broken_bond_in_PBE0-D3(BJ)": {"ligand": "Me-amd", "binds": "by 2 of its 2 possible donor atoms", "distances_Å": {"Mg–N": [2.049, 2.053]}, "sum_of_those_bonds'_orders": 0.37, "ligand's_intrinsic_charge_e": -0.78, "ligand's_Bader_charge_e": -0.86, "electronic_energy_to_part_the_unrelaxed_fragments_kJ_per_mol": 443, "their_relaxation_afterwards_kJ_per_mol": {"the rest": 0, "the ligand": -22}}, "ceilings_on_the_rate": {"method": "A rough ceiling, as no path was searched: the equilibrium constant, times the rate at which the two products would rejoin if every collision of hard spheres 5 Å across did so, and at most kT/h. A barrier to rejoining, a change of spin or the need to line up makes the real rate lower, perhaps by powers of ten. It's the forward rate alone, in the high-pressure limit, so a small molecule at a reactor's pressure can be far slower, and a surface far faster. The rates aren't checked against measurements, and an error of 10 kJ/mol changes one 8-fold at 300 °C. The methods share their entropies, whose error can be tenfold too, and isn't in the spread.", "200 °C": {"log10_of_the_rate_per_s": {"ωB97M-V": -27.5, "PBE0-D3(BJ)": -24.6, "r²SCAN-D4": -24.2, "ωB97M(2)": -26.4, "CCSD(T)": -27.4}, "spread_across_methods_in_powers_of_ten": 3.3, "in_ωB97M-V": {"set_by": "the products' parting", "ΔH_kJ_per_mol": 435, "log10_of_the_prefactor_of_exp(−ΔH/RT)_per_s": 20.5}}, "300 °C": {"log10_of_the_rate_per_s": {"ωB97M-V": -19.1, "PBE0-D3(BJ)": -16.7, "r²SCAN-D4": -16.3, "ωB97M(2)": -18.1, "CCSD(T)": -19.0}, "spread_across_methods_in_powers_of_ten": 2.8, "in_ωB97M-V": {"set_by": "the products' parting", "ΔH_kJ_per_mol": 434, "log10_of_the_prefactor_of_exp(−ΔH/RT)_per_s": 20.5}}, "400 °C": {"log10_of_the_rate_per_s": {"ωB97M-V": -13.1, "PBE0-D3(BJ)": -11.1, "r²SCAN-D4": -10.8, "ωB97M(2)": -12.3, "CCSD(T)": -13.1}, "spread_across_methods_in_powers_of_ten": 2.4, "in_ωB97M-V": {"set_by": "the products' parting", "ΔH_kJ_per_mol": 433, "log10_of_the_prefactor_of_exp(−ΔH/RT)_per_s": 20.4}}}, "species": [{"species": "Mg(Me-amd)2", "name": "bis(N,N'-dimethylacetamidinato)magnesium", "formula": "C8H18MgN4", "spin": "singlet", "starts_relaxed": {"by the learned potential": 32, "by DFT, until clearly higher": 1}, "in_PBE0-D3(BJ)": {"bonds_to_the_centre": [{"ligand": "Me-amd", "count": 2, "binds": "by 2 of its 2 possible donor atoms", "distances_Å": {"Mg–N": [2.049, 2.053]}, "sum_of_those_bonds'_orders": 0.37, "ligand's_intrinsic_charge_e": -0.78}], "angles_degrees": {"N–Mg–N": [66, 134, 135]}, "centre's_charge_e": {"intrinsic": 1.57, "Bader": 1.72}, "dipole_moment_D": 0.01, "highest_filled_level_eV": -5.37, "orbital_gap_eV": 5.1, "zero_point_energy_kJ_per_mol": 689.4, "entropy_at_298_K_J_per_mol_K": 549, "strongest_harmonic_infrared_bands_[cm⁻¹,km/mol]": [[506, 133], [1275, 159], [1434, 348], [1591, 1119], [2979, 435]], "atoms_Å": "Mg 0.000 0.000 0.000; C 2.679 -2.031 -0.061; N 1.839 -0.881 -0.237; C 2.286 0.235 -0.795; C 3.689 0.412 -1.294; N 1.392 1.212 -0.889; C 1.742 2.473 -1.473; H 3.544 -1.840 0.587; H 3.059 -2.438 -1.007; H 2.098 -2.823 0.412; H 4.157 1.264 -0.797; H 4.302 -0.470 -1.128; H 3.678 0.636 -2.362; H 0.870 3.127 -1.463; H 2.068 2.390 -2.519; H 2.540 2.996 -0.928; C -1.509 0.577 2.948; N -1.295 0.206 1.579; C -2.280 -0.239 0.811; C -3.694 -0.399 1.282; N -1.928 -0.543 -0.432; C -2.895 -1.035 -1.369; H -1.863 -0.254 3.572; H -0.563 0.911 3.375; H -2.221 1.404 3.067; H -3.818 -0.121 2.325; H -4.015 -1.435 1.154; H -4.360 0.216 0.673; H -3.354 -1.984 -1.059; H -2.406 -1.217 -2.326; H -3.714 -0.328 -1.557"}}, {"species": "Mg(Me-amd)", "name": "(N,N'-dimethylacetamidinato)magnesium", "formula": "C4H9MgN2", "spin": "doublet", "⟨S²⟩_in_ωB97M-V": 0.751, "starts_relaxed": {"by the learned potential": 24, "by DFT, until clearly higher": 1}, "in_PBE0-D3(BJ)": {"bonds_to_the_centre": [{"ligand": "Me-amd", "count": 1, "binds": "by 2 of its 2 possible donor atoms", "distances_Å": {"Mg–N": [2.056, 2.06]}, "sum_of_those_bonds'_orders": 0.36, "ligand's_intrinsic_charge_e": -0.85}], "angles_degrees": {"N–Mg–N": [66]}, "centre's_charge_e": {"intrinsic": 0.85, "Bader": 0.88}, "centre's_intrinsic_spin_population": 0.85, "dipole_moment_D": 2.52, "highest_filled_level_eV": -4.18, "orbital_gap_eV": 2.84, "zero_point_energy_kJ_per_mol": 344.0, "entropy_at_298_K_J_per_mol_K": 393, "strongest_harmonic_infrared_bands_[cm⁻¹,km/mol]": [[409, 66], [1270, 70], [1433, 142], [1579, 375], [2987, 222]], "atoms_Å": "Mg 0.000 0.000 0.000; C 2.682 -1.789 0.967; N 1.880 -0.739 0.407; C 2.413 0.339 -0.150; C 3.889 0.576 -0.257; N 1.537 1.218 -0.619; C 1.967 2.434 -1.246; H 3.316 -1.452 1.797; H 3.333 -2.275 0.229; H 2.023 -2.561 1.365; H 4.171 0.696 -1.305; H 4.470 -0.235 0.172; H 4.153 1.507 0.250; H 2.571 2.262 -2.147; H 2.555 3.078 -0.579; H 1.091 3.007 -1.553"}}, {"species": "Me-amd", "name": "the neutral radical of the N,N'-dimethylacetamidinato ligand", "formula": "C4H9N2", "smiles": "C[N]C(C)=NC", "spin": "doublet", "⟨S²⟩_in_ωB97M-V": 0.786}], "notes_on_the_results": {"doubts": ["The DFT code warned of Me-amd in CCSD(T) (reference not lowest), so that method's value is less sure."]}, "run_times": ["search over shapes, conformers and spins, with the learned potential OrbMol-v2, 3 runs (15 to 31 atoms): 45 to 227 s each on 4 vCPUs (AMD EPYC).", "PBE0-D3(BJ) relaxations and vibrations, in the DFT code (31 atoms): 288 s on 16 vCPUs (AMD EPYC).", "single points in four functionals, with PBE0's charges and bond orders, in the DFT code (31 atoms): 148 s on 16 vCPUs (AMD EPYC).", "PBE0-D3(BJ) relaxations and vibrations, in the DFT code (16 atoms): 131 s on 8 vCPUs (AMD EPYC).", "single points in four functionals, with PBE0's charges and bond orders, in the DFT code (16 atoms): 89 s on 8 vCPUs (AMD EPYC).", "PBE0-D3(BJ) relaxations and vibrations, in the DFT code (15 atoms): 69 s on 4 vCPUs (AMD EPYC).", "single points in four functionals, with PBE0's charges and bond orders, in the DFT code (15 atoms): 68 s on 4 vCPUs (AMD EPYC).", "CCSD(T) in a triple-zeta basis, and MP2 in a quadruple-zeta one, in the DFT code (31 atoms): 84 s on one H200.", "CCSD(T) in a triple-zeta basis, and MP2 in a quadruple-zeta one, in the DFT code, 3 runs (15 to 16 atoms): 464 to 812 s each on 16 vCPUs (AMD EPYC).", "PBE0-D3(BJ) single points of the two unrelaxed fragments, in the DFT code (16 atoms): 8 s on 8 vCPUs (AMD EPYC)."]}